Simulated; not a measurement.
{"film": "amorphous In–Zn oxide (In:Zn = 5:1)", "defect": "one added H", "method": "Plane-wave PAW DFT in VASP 6.6.1, with the potentials In_d, Ga_d_GW, Zn, O and H, at 450 eV, in a periodic amorphous cell of about 72 metal atoms, made self-consistent at the one k-point (¼, ¼, ¼). Each run begins with a rough one in PBEsol, which in a charged cell gives a BRMIX warning, as it starts from neutral atoms. Every run is a single point at a structure that r²SCAN relaxed in our DFT code, in a cell that a learned potential had quenched. A defect's structure is a minimum from a search about one site. It needn't be the lowest there, nor its charge the stable one. The cell has one defect for about 100 O, and a uniform background cancels any charge. Its O are matched to the perfect film's by the least movement, which also names any vacant site, and a distance from the defect is from the nearest of that site and its H. r²SCAN and LAK are meta-GGAs, and HSE06 is a screened hybrid. A shift is a core electron's binding energy, as XPS sees it, less its element's mean in the perfect cell. An initial-state shift has no hole, and is that of the depth of r²SCAN's 1s level, for the metals too. A shift with the hole comes from the cost in total energy of taking an electron from one atom's O 1s, In 3d, Ga 2p or Zn 2p shell and out of the cell, while the valence electrons relax, without spin, and the atoms and the other core electrons are held. That cost less the 1s level's depth is set against its mean over eight O, or two atoms of that metal, drawn at random from the perfect cell, and the difference is added to the initial-state shift. A defect's cell is aligned with the perfect one on the levels of the half of the atoms that lie furthest from the defect. The atoms described are any hydroxyl's O, the nearest metal to any H on metal and, where electrons are trapped, the nearby metal or pair of metals whose spheres gain most s electrons in r²SCAN. Beside an H, those must also match the metals that hold the electrons in our DFT code. If that leaves no O or no metal, the most changed one is added, which is that within 4 Å whose 1s level the defect moves most, up or down. In, Ga and Zn count as bonded to O within 2.65, 2.35 and 2.5 Å, and to H within 2.45, 2.2 and 2.25, and H to O within 1.3.", "film's_making": "The film is modelled by 7 cubic, periodic and stoichiometric cells of 174 atoms, with no surface and no hydrogen of their own. A learned potential cooled each from a melt, at 30 K/ps from 1,900 to 700 K, at no pressure. Most compositions were cooled more slowly, but those like this one then tend to crystallise. 1 more of this film's cells was dropped for beginning to crystallise. r²SCAN relaxed the cells to zero pressure, though a cube keeps a shear stress of about 1 GPa, and aged them: it put a vacancy (neutral, and +2) or a proton at each O, or a hydride beside each metal atom, relaxed, undid that and relaxed again, and kept any form that was over 0.04 eV lower with no O–O or metal–metal bond. A wider search can still find lower ones. A sputtered or ALD film isn't made so, and its structure may differ.", "known_errors": "An initial-state shift can have the wrong sign beside a defect: in our first 450 or so defects, r²SCAN's hole added 0.4 to 1.0 eV at a hydroxyl, and took 0.3 to 1.0 eV from a metal with trapped electrons, 0.2 ± 0.1 from a hydride's metal and 0.1 ± 0.2 from an O beside a vacancy. Beside a charged defect that was alone, with no free carriers, the shifts would be roughly 0.2 eV higher for each positive charge and lower for each negative one, which can be 100% of them, and that isn't added. The few drawn atoms leave the zero of the shifts with a hole unsure by about 0.04 eV, or 8% of a shift of 0.5 eV. In five defects' cells, a cutoff of 600 eV or four k-points moved r²SCAN's shifts by at most 0.01 eV, or 2% of their mean size. Between gases, such shifts were within about 5% of those of PySCF with all electrons, though each metal had only two or three gases. No larger cell was tried, and no second code has repeated a film.", "lab_check": "Against hydroxyls' measured O 1s shifts in eight crystalline hydroxides and oxyhydroxides, r²SCAN's were 14% (0.16 eV) off on average, mostly too small, which passes our bar of 25%. LAK's and HSE06's were 12% off. In amorphous InGaZnO₄, ZnGa₂O₄ and ZnAl₂O₄, seven separations of O 1s from a metal's line, less the same in that metal's own oxide, were 92% (0.23 eV) off in r²SCAN, which misses that bar, though the sources themselves scatter by 0.1 to 0.3 eV. The shifts of metal–metal bonds in GaSe and InSe had the right sign and were 33% too small, but are too few for a test. No shift at a vacancy or a hydride was checked.", "series": "XPS shifts: added H atoms in amorphous In–Zn oxide (In:Zn = 5:1)", "cell": {"name": "cell 6, site 133, from a search of the whole cell", "atoms_with_no_defect": "In60 Zn12 O102", "side_Å": 13.24, "film's_density_g/cm³": 6.63}, "charge": "−1", "hydrogen_is": "a hydroxyl", "atoms_within_4_Å_of_the_defect_or_described_below,_by_their_numbers_in_this_cell,_xyz_in_Å": "H 174: 0.00 0.00 0.00; O 168: 0.15 -0.65 0.76; O 116: -0.12 0.81 -1.40; Zn 63: 2.18 -0.46 1.23; In 12: -0.91 -0.79 -2.40; O 73: 2.69 0.66 -0.35; In 21: -1.08 -0.68 2.58; In 31: 0.37 -2.89 0.40; O 133: 2.30 -2.07 0.04; O 122: -2.73 -0.54 -1.38; In 47: 1.73 1.79 -1.87; O 163: 0.23 3.12 -0.07; O 151: -1.47 1.44 2.43; In 18: -1.23 2.57 -1.58; O 96: 1.13 -1.28 -2.87; Zn 68: -0.55 2.97 1.63; O 109: -3.02 -0.93 1.46; In 16: 3.12 -1.02 -1.73; In 26: -3.29 1.16 1.32; O 87: -1.65 -3.39 0.20; O 111: -2.98 2.62 -0.21; Zn 67: 0.59 -2.84 3.48", "about_this_form": ["Unlike most, this form came from a search of the whole cell, and its H lies within 3.5 Å of the site.", "In r²SCAN this form's highest filled level lies over the conduction edge or within 0.3 eV of it, so in a larger cell the band may take its electrons.", "Its H is bonded as at charge +1, and metals nearby trap the two further electrons. Except in Ga-rich films with no In, such forms nearly always lie over their site's form at +1 in HSE06, even with the Fermi level at the conduction edge.", "The film doesn't go back once this defect is undone, so its changes include a lasting rearrangement."], "atoms": [{"line": "O 1s of atom 168", "is": "a hydroxyl's O", "neighbours_(and_how_many_O_each_metal_has)": "Zn at 2.09 Å (4 O), In at 2.19 Å (5 O), In at 2.28 Å (5 O); H at 1.016 Å", "from_the_defect_Å": 1.02, "in_the_perfect_film": "Zn at 2.05 Å (4 O), In at 2.06 Å (5 O), Zn at 2.12 Å (5 O), In at 2.18 Å (5 O)", "moved_from_there_Å": 1.53, "initial-state_shift_in_r²SCAN_eV": 0.71, "of_which_the_change_from_the_perfect_film_eV": 0.22, "shift_with_the_hole_eV": {"r²SCAN": 1.0, "LAK": 1.04, "HSE06": 0.9}}, {"line": "In 3d of atom 21", "is": "a metal with a share of the trapped electrons", "neighbours": "O at 2.15, 2.19, 2.25, 2.29 and 2.37 Å; nearest metal Zn at 2.88 Å", "from_the_defect_Å": 2.88, "in_the_perfect_film": "O at 2.02, 2.06, 2.15, 2.21 and 2.23 Å; nearest metal In at 3.10 Å", "moved_from_there_Å": 0.34, "s_electrons_gained_in_r²SCAN": 0.09, "initial-state_shift_in_r²SCAN_eV": 0.32, "of_which_the_change_from_the_perfect_film_eV": 0.19, "shift_with_the_hole_eV": {"r²SCAN": -0.63, "LAK": -0.67, "HSE06": -0.78}}, {"line": "Zn 2p of atom 67", "is": "a metal with a share of the trapped electrons", "neighbours": "O at 1.94, 1.97 and 2.01 Å; nearest metal In at 2.88 Å", "from_the_defect_Å": 4.53, "in_the_perfect_film": "O at 1.94, 1.97, 1.99 and 2.05 Å; nearest metal Zn at 3.01 Å", "moved_from_there_Å": 0.24, "s_electrons_gained_in_r²SCAN": 0.05, "initial-state_shift_in_r²SCAN_eV": 0.75, "of_which_the_change_from_the_perfect_film_eV": 0.5, "shift_with_the_hole_eV": {"r²SCAN": -0.17, "LAK": -0.29, "HSE06": -0.3}}], "other_atoms_within_4_Å": {"columns": "the atom (and its neighbours), its distance from the defect in Å, its initial-state shift in r²SCAN, and the change in that from the perfect film, in eV", "rows": ["O 116 (In3) 1.62 -0.22 0.20", "Zn 63 (4 O, was 5 O) 2.55 0.50 0.20", "In 12 (5 O) 2.68 -0.38 -0.15", "O 73 (In3Zn) 2.79 0.17 0.02", "In 31 (5 O) 2.94 0.35 0.14", "O 133 (In3Zn) 3.09 0.06 -0.03", "O 122 (In3, was In4) 3.11 -0.52 -0.78", "In 47 (5 O, was 6 O) 3.11 -0.11 0.07", "O 163 (InZn2, was In2Zn2) 3.13 -0.52 0.02", "O 151 (In3Zn, was In2Zn) 3.18 0.04 0.26", "In 18 (6 O) 3.26 -0.30 0.09", "O 96 (In4) 3.34 -0.26 -0.02", "Zn 68 (4 O) 3.43 -0.05 0.19", "O 109 (In4) 3.48 0.14 0.03", "In 16 (6 O) 3.71 0.03 -0.03", "In 26 (5 O) 3.74 0.20 0.23", "O 87 (In4) 3.78 0.07 -0.12", "O 111 (In4) 3.97 0.04 0.20"]}, "initial-state_shifts_in_r²SCAN_of_the_cell's_101_O_other_than_a_hydroxyl's": {"mean_change_from_the_perfect_film_of_the_10_within_4_Å_eV": -0.02, "greatest_eV": {"here": 0.61, "at_the_same_sites_in_the_perfect_film": 0.65}, "number_over_+0.8_eV": {"here": 0, "at_the_same_sites_in_the_perfect_film": 0}}, "rough_addition_to_the_shifts_beside_the_defect_if_it_were_alone,_with_no_background_or_free_carriers,_as_a_point_charge_in_the_film's_calculated_static_permittivity_eV": -0.17, "mean_seconds_for_one_hole_on_16_vCPUs,_with_the_last_two_starting_from_r²SCAN's_orbitals": {"the start in PBEsol": 273, "r²SCAN": 400, "LAK": 600, "HSE06": 2487}, "run_times": ["r²SCAN ground state, with core levels and field gradients, in VASP, 2 runs (174 to 175 atoms): 717 to 738 s each on 16 vCPUs (AMD EPYC).", "single points with a core hole in r²SCAN, then LAK, then HSE06, in VASP, 3 runs (175 atoms): 3,097 to 4,670 s each on 16 vCPUs (AMD EPYC).", "LAK ground state, with core levels and field gradients, in VASP (175 atoms): 620 s on 16 vCPUs (Intel Xeon).", "HSE06 ground state, with core levels and field gradients, in VASP (175 atoms): 2,545 s on 16 vCPUs (Intel Xeon)."]}